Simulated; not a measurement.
{"formula": "Sr5Mo2N7", "space_group": "P-1", "property": "point defect", "of": {"defect": "C on N's site", "site": ["N", "2i", 0.0318, 0.5518, 0.8234]}, "method": {"name": "r²SCAN supercell at one k-point, searched from several starting structures in PBEsol, corrected for its size, and set against HSE06's band edges", "program": "VASP 6.6.1, with our DFT code for the band edges and the permittivity, our DFT code for the search for higher spins, and pydefect 0.10.1 for the correction", "known_error": "Twenty-four acceptors' levels were 0.26 eV from measured ones on average, and mostly too deep; formation energies were 0.5 eV off for Schottky and Frenkel pairs, nearly all in halides, and a like calculation of neutral oxygen vacancies was 0.8 eV off."}, "notes": ["The remaining notes are on the crystal's structure and ground state.", "The gap in r²SCAN is typically 20 to 30% too narrow, by our tests."], "caution": "Some of these results are doubtful; see the notes after them.", "structure": {"cell": {"a": 6.453, "b": 9.26, "c": 9.316, "alpha": 64.71, "beta": 83.38, "gamma": 89.38}, "sites": [["Sr", "2i", 0.0959, 0.2087, 0.4241], ["Sr", "2i", 0.2057, 0.4158, 0.6483], ["Sr", "2i", 0.237, 0.0115, 0.0595], ["Sr", "2i", 0.3473, 0.5904, 0.1746], ["Sr", "2i", 0.3972, 0.845, 0.7383], ["Mo", "2i", 0.0783, 0.3563, 0.0252], ["Mo", "2i", 0.3802, 0.785, 0.4134], ["N", "2i", 0.0318, 0.5518, 0.8234], ["N", "2i", 0.0892, 0.8082, 0.9645], ["N", "2i", 0.15, 0.6729, 0.3989], ["N", "2i", 0.2694, 0.9491, 0.4584], ["N", "2i", 0.3476, 0.2991, 0.0514], ["N", "2i", 0.451, 0.1359, 0.783], ["N", "2i", 0.4672, 0.3465, 0.4223]], "relaxed_in": "r²SCAN", "starting_structure": "a measured one from the Crystallography Open Database"}, "values": {"host_band_gap_eV": 2.09, "stable_charges": null, "transition_levels": [{"charges": "+1/0", "above_valence_band_eV": null, "below_conduction_band_eV": null}, {"charges": "0/-1", "above_valence_band_eV": 1.05, "below_conduction_band_eV": 1.04}], "formation_energy_with_fermi_level_at_valence_band_top_eV": {"+1": null, "0": 0.94, "-1": 1.99}, "formation_energy_with_fermi_level_in_mid_gap_eV": 0.94, "growth_for_these_energies": {"favours_the_defect": "most", "chemical_potentials_from_elements_at_0_K_eV": {"C": -0.06, "N": -1.43}, "in_equilibrium_with": ["solid Sr₃MoN₄ from the Materials Project", "solid MoC from the Materials Project"]}, "unpaired_electrons": {"+1": null, "0": 1, "-1": 0}, "capture_of_a_carrier": {"charge_before": -1, "captures": "hole", "zero_phonon_line_eV": 1.05, "relaxation_energy_eV": 0.43, "mean_phonon_energy_meV": 72, "huang_rhys_factor": 6.1, "classical_barrier_to_nonradiative_capture_eV": 0.22, "emission_peak_if_radiative_eV": 0.61, "emission_width_at_300_K_eV": 0.44}}, "ground_state": {"method": "r²SCAN", "program": "our DFT code", "energy_above_hull_meV_per_atom": 0, "magnetic_order": "none"}, "notes_on_the_results": {"notes": ["Charges from +1 to −1 were calculated, in a supercell of 56 atoms whose images lie 9.9 Å apart. There, at one mean-value k-point, away from Γ, VASP relaxed ten defect structures with PBEsol, and then, with r²SCAN, the best at each charge that the defect held. A relaxation stops, often at its first step in the second functional, once it is predicted to gain under 4 meV more in the first or 8 meV in the second, and that gain is counted. One that runs out of steps may have up to 50 meV left. The size correction (after Kumagai and Oba) uses a static permittivity of 12.0 to 18.0 by axis. Of three sites it is on the one that is lowest at a charge of −1, by 0.37 and 0.59 eV in PBEsol. Its other charges were started only there, and on another site its levels may differ. Of the seven sites that N has, only three were calculated.", "Aligned by the mean electrostatic potential, HSE06's valence-band top lies 0.43 eV below r²SCAN's, and its conduction-band bottom 0.24 eV above r²SCAN's, whose gap is 1.42 eV with the supercell's settings. Unless it is said below, a deep level stays put while those edges move, so its depth changes by that edge's shift.", "At a charge of −1, it has 2 Mo at 2.03 to 2.07 Å, where N had 2 Mo at 2.00 to 2.03 Å. At a charge of 0, with one unpaired electron and 77% of the atoms' spin on two Mo, it has 2 Mo at 1.99 to 2.02 Å, where N had 2 Mo at 2.00 to 2.03 Å. At a charge of +1, it has 2 Mo at 1.95 to 1.98 Å, where N had 2 Mo at 2.00 to 2.03 Å.", "Where a closed shell's last filled and first empty orbitals lay close in energy and were at least partly localised, our DFT code relaxed it in r²SCAN both without spin and as a triplet. For the charge of +1, where they lay 0.15 eV apart, the triplet puts a hole into the valence band, and so isn't counted as a state of the defect; its total energy is 0.04 eV lower than the closed shell's. With the true, wider gap the defect might hold such a triplet, so the spin at +1 is unsure in r²SCAN. No state with opposed spins and no net moment was sought.", "At a charge of −1 the defect can capture a hole from the valence-band top, which frees 1.05 eV. The atoms then move, by 1.5 amu^½ Å in mass-weighted distance, and give 0.43 eV to phonons, so the emission peaks at 0.61 eV. Of that relaxation, 0.22 eV is the correction for the cell's size, mostly for the ions' polarisation beyond it. The motion and its forces are only those within the cell. By the forces that set off that motion, the phonons' mean energy is 72 meV, and so the Huang–Rhys factor is 6.1. That makes the band 0.41 eV wide at half its height in the cold, and 0.44 eV at 300 K. The two states' parabolas cross 0.22 eV up, which is the classical barrier to capture without light. Any error in HSE06's gap passes into these energies. Stiff modes rule the phonons' mean energy, so the Huang–Rhys factor is a lower bound. The hole is taken from its band's edge, though by this method it first traps itself in this crystal, by 0.34 eV, which would lower the zero-phonon line by as much. In our tests in GaN, this method's emission peaks were 0.15 to 0.9 eV too low.", "This method gives each carrier all of its band edge's move from r²SCAN to HSE06, or none of it, though a carrier may really take a part. Carriers that several atoms near the defect share are given none, which may leave the calculated state too low at a charge of +1 and 0. So the energy at a charge of +1 turns on that, and isn't settled. That leaves the list of stable charges and the level (+1/0) unsettled.", "These numbers aren't settled, and are only for information. The charges that came out stable are +1, 0 and −1. With the Fermi level at the valence-band top, the formation energy came out at 0.69 eV at a charge of +1. Counted from the valence-band top, the runs put the level (+1/0) at 0.25 eV.", "N₂ is taken as no richer than at 1000 K and 1 bar, and all else is at 0 K. With the Fermi level less than 0.10 eV below the conduction-band bottom its energy is below zero, so it would form until it had pushed the Fermi level back.", "By this method, the last hole at a charge of +1 is bound hardly more deeply, if at all, than one that traps itself in the perfect crystal, which gains 0.34 eV with its self-interaction avoided. So it may belong or pass to the host, and that charge may not be stable. Only the nearest neighbours are listed, so longer bonds may be left out."]}, "run_times": {"this_property": ["Our DFT code, r²SCAN single point (28 atoms, 24 k-points): 8 s on 16 vCPUs (AMD EPYC).", "Our DFT code, HSE06 single point with band energies (28 atoms, 36 k-points, bands at 2 k-points): 4.9 min on 32 vCPUs (AMD EPYC).", "Our DFT code, r²SCAN single point with band energies (28 atoms, 48 k-points, bands at 4 k-points): 15 s on 16 vCPUs (AMD EPYC).", "Our DFT code, r²SCAN DFPT Γ-point phonons, permittivity and Born charges with their ground state (28 atoms, 48 k-points, further k-points of its own for the field's response): 3.7 min on 16 vCPUs (AMD EPYC).", "pydefect, finite-size charge corrections, 26 runs: 2 to 3 s each on 4 vCPUs (AMD EPYC), summing to 54 s.", "Our DFT code, r²SCAN relaxation of a supercell's atoms, to compare its spins, 2 runs (56 atoms, 1 k-point): 69 s (2 steps) and 4.1 min (spin-polarised, 4 steps) on 4 vCPUs (Intel Xeon).", "Its runs, timed or not, include those on the perfect crystal, and any on an element, but not those behind its hull of competing phases."]}}